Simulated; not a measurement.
{"formula": "Ba3BiPu2O9", "space_group": "Cm", "property": "magnetic ground state among collinear orders", "method": {"name": "r²SCAN+U (U = 1 eV on Pu)", "program": "dft", "known_error": "Our tests don't give its error for the magnetic order of a compound of Np or Pu, and it can choose the wrong order, or give one to a crystal that really has none."}, "notes": ["The moments are spins alone, and a site's is that within a sphere whose radius is about 0.4 of its atom's shortest bond.", "A label such as Pu1 counts that element's sites, in the structure's order.", "The values with spin–orbit coupling rest on a further run, with no atom moved and the spins started along c. All the others leave it out. A small change in an actinide's spin doesn't show that the coupling matters little.", "The moments on plutonium are the spins alone, without the orbital moment, which opposes the spin and is usually as large or larger. The real moments on plutonium, and their order, may be quite different, or they may vanish.", "With spin–orbit coupling a gap in r²SCAN+U is usually too narrow, so it needn't be nearer the real one than the gap without.", "With a U, an order of the f orbitals can distort a crystal far more than it really does."], "caution": "Some of these results are doubtful; see the notes after them.", "values": {"magnetic_order": "antiferromagnetic", "kind_of_order_is_decided_in_this_method": true, "net_moment_μB_per_formula_unit": 0.0, "site_moments_μB": {"Pu1": [3.52, -3.52], "Pu2": [2.77, -2.77], "O2": [0.06, -0.06], "O3": [0.06, -0.06]}, "with_spin_orbit": {"sizes_of_spin_moments_μB": {"Pu": {"from": 2.59, "to": 3.35}}}, "without_it_on_the_same_k_points": {"sizes_of_spin_moments_μB": {"Pu": {"from": 2.77, "to": 3.52}}}, "list_of_orders": [{"order": "the ground state's order (spins opposed in none of the Pu1–Pu2 pairs at 4.32 Å, all at 4.36 Å, all at 6.34 Å and none at 6.37 Å)", "energy_meV_per_magnetic_atom": -7.3}, {"order": "spins opposed in none of the Pu1–Pu2 pairs at 4.32 Å, all at 4.36 Å, none at 6.34 Å and all at 6.37 Å", "energy_meV_per_magnetic_atom": -6.3}, {"order": "spins opposed in none of the Pu1–Pu2 pairs at 4.32 Å, half at 4.36 Å, none at 6.34 Å and half at 6.37 Å", "energy_meV_per_magnetic_atom": -4.3}, {"order": "spins opposed in none of the Pu1–Pu2 pairs at 4.32 Å, half at 4.36 Å, all at 6.34 Å and half at 6.37 Å", "energy_meV_per_magnetic_atom": -3.7}, {"order": "spins opposed in all of the Pu1–Pu2 pairs at 4.32 Å, all at 4.36 Å, all at 6.34 Å and all at 6.37 Å", "energy_meV_per_magnetic_atom": -1.6}, {"order": "parallel spins", "energy_meV_per_magnetic_atom": 0}]}, "structure": {"cell": {"a": 10.721, "b": 6.187, "c": 7.734, "beta": 90.02}, "sites": [["Ba", "2a", 0, 0, 0], ["Ba", "2a", 0.3273, 0, 0.6518], ["Ba", "2a", 0.6579, 0, 0.3327], ["Bi", "2a", 0.0082, 0, 0.4888], ["Pu", "2a", 0.3313, 0, 0.1545], ["Pu", "2a", 0.6619, 0, 0.8347], ["O", "2a", 0.1869, 0, 0.3565], ["O", "2a", 0.4737, 0, 0.9384], ["O", "2a", 0.84, 0, 0.7299], ["O", "4b", 0.1096, 0.2579, 0.6525], ["O", "4b", 0.2159, 0.2545, 0.0221], ["O", "4b", 0.4431, 0.2402, 0.2932]], "relaxed_in": "r²SCAN+U (U = 1 eV on Pu)", "starting_structure": "a calculated one from the Alexandria database"}, "ground_state": {"method": "r²SCAN+U", "program": "dft", "energy_above_hull_meV_per_atom": 19}, "notes_on_the_results": {"notes": ["By their coarse meshes of k-points, the list's energies can be several meV off.", "The crystal's relaxation began in space group P-3m1 with 15 atoms in the primitive cell, and didn't keep that symmetry.", "Spins are parallel out to 4.32 Å, and opposed in all of the Pu1–Pu2 pairs at 4.36 Å and in 2/3 of the Pu1–Pu1 pairs at 6.19 Å. The pairs that O bridges at over 140° are Pu–O–Pu at 4.32 Å (154°), all parallel; and Pu–O–Pu at 4.36 Å (160°), all opposed.", "This is the lowest state found from 12 collinear starts. The list's distances and energies, per Pu, are from rougher runs with fewer k-points, on the structure relaxed from parallel spins. With the full k-points, and relaxed only where that promised a gain, this state lies 7.2 meV per Pu below parallel spins. Relaxing this order promised next to no gain, so its structure is the one to which the parallel start relaxed. The list leaves out further states, from −1.4 up.", "The electrons with a U may settle in several states, and this is the lowest that a search found in this cell. The orbitals with a U have less symmetry than the starting structure, and the atoms were free to follow.", "The ground state's band edges weren't searched for again with spin–orbit coupling, so its gap with that may be too wide."]}}